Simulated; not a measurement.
{"formula": "Co2SbAs", "space_group": "Pmma", "property": "orbital make-up of the electronic states", "method": {"name": "r²SCAN, with Löwdin's projections of the states", "program": "our DFT code", "known_error": "In our tests on 61 crystals, our DFT code and VASP agreed within 0.05 eV on a centre and 1 point on a share nine times in ten, but another choice of orbitals often changes a share by 10 to 60% of itself, and typically moves a centre by 0.1 eV, or by 0.3 for an early metal's d and 0.7 for a metal's p."}, "notes": ["Our DFT code projects the states on free atoms' orbitals, made orthogonal by Löwdin's method, and our own script averages over energy, so counts and shares are approximate.", "A shell's centre is the mean energy of the middle 80% of its filled states, over all its element's atoms, and its marks are the means around their 10% and 90% points. Its count includes its share of the bonds, so a formally empty shell has one too.", "Energies are from the Fermi level, and states are counted down to −12 eV, or −17 for Sb 5s, Sb 5p, As 4s and As 4p. A shell may have gaps between its marks, so its centre is a mean and needn't be a level. Weight in a distant band can pull a mark far out, and the centre too.", "Densities of states are of both spins, and are converged to about 5%, except beside narrow peaks and in dips. Those at the Fermi level are averaged over about 0.1 eV, so beside a steep edge they take in its tail.", "The rest of the states lies in shells that aren't named, such as most elements' outer s, or in no orbital, as between the atoms. Most metals' empty p shells aren't projected on, so their neighbours' counts and shares take in part of that weight.", "These states are calculated without spin–orbit coupling, which would split Sb 5p.", "The remaining notes are on the crystal's structure and ground state.", "r²SCAN puts the magnetic metals Cr, Fe and Co too low in energy beside many of their compounds, so one that has been made can seem unstable, most of all where that element is among its competing phases.", "r²SCAN can give a metal moments that are too large, or that the real one lacks, and can choose the wrong order."], "caution": "The crystal's structure or ground state is in some doubt; see the notes after the results.", "values": {"filled_shells": {"Co 3d": {"electrons_per_atom": 8.0, "centre_eV": -1.82, "lower_mark_eV": -3.9, "upper_mark_eV": -0.6}, "Sb 5s": {"electrons_per_atom": 1.6, "centre_eV": -10.12, "lower_mark_eV": -12.1, "upper_mark_eV": -5.7}, "Sb 5p": {"electrons_per_atom": 3.3, "centre_eV": -4.15, "lower_mark_eV": -7.3, "upper_mark_eV": -1.7}, "As 4s": {"electrons_per_atom": 1.7, "centre_eV": -11.43, "lower_mark_eV": -12.9, "upper_mark_eV": -7.2}, "As 4p": {"electrons_per_atom": 3.6, "centre_eV": -3.91, "lower_mark_eV": -6.6, "upper_mark_eV": -1.5}}, "states_at_the_fermi_level_per_eV_per_atom": 0.47, "mean_states_per_eV_per_atom_in_ranges_from_the_fermi_level": {"−1.5 to 0 eV": 1.45, "−0.3 to 0 eV": 0.57, "0 to 0.3 eV": 0.4, "0 to 1.5 eV": 0.53}, "shares_at_the_fermi_level_percent": {"Co 3d": 68, "As 4p": 13, "Sb 5p": 12, "As 4s": 1, "Sb 5s": 1, "the rest": 4}, "states_at_the_fermi_level_per_eV_per_atom_of_its_element": {"Co 3d": 0.65, "Sb 5s": 0.021, "Sb 5p": 0.23, "As 4s": 0.022, "As 4p": 0.25}}, "structure": {"cell": {"a": 5.076, "b": 3.748, "c": 6.452}, "sites": [["Co", "2a", 0, 0, 0], ["Co", "2d", 0, 0.5, 0.5], ["Sb", "2e", 0.25, 0, 0.3349], ["As", "2f", 0.25, 0.5, 0.8292]], "relaxed_in": "r²SCAN", "starting_structure": "a calculated one from the Open Quantum Materials Database"}, "ground_state": {"method": "r²SCAN", "program": "our DFT code", "energy_above_hull_meV_per_atom": 126, "magnetic_order": "antiferromagnetic", "kind_of_order_is_decided_in_this_method": false}, "notes_on_the_results": {"notes": ["Within 1.5 eV of the Fermi level the density of states, per eV and atom and averaged over about 0.1 eV, is highest (2.28) at −0.75 eV. It stays above half of that from −1.58 to −0.53 eV, which reaches beyond those 1.5 eV. Within 1.5 eV of the Fermi level it is lowest (0.40) at +0.15 eV.", "The remaining notes are on the crystal's structure and ground state.", "Another structure of this formula, one from OQMD in space group Pmmn, lies 61 meV per atom below the crystal.", "The magnetic order is undecided, since the lowest states are too close to rank with confidence."]}, "run_times": {"this_property": ["Our DFT code, r²SCAN single point with density of states (16 atoms, 252 k-points, 1,300-point k-mesh for the density of states, spin-polarised): 2.1 min on 16 vCPUs (Intel Xeon)."]}}